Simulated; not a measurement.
{"material": "amorphous Hf₀.₆Ti₀.₄O₂ on GaN", "family": "amorphous insulators on GaN and silicon carbide", "design": {"channel": "GaN", "host": "Hf", "guest": "Ti", "share": 0.4, "nitrogen": 0}, "what": "one periodic stack of amorphous Hf₀.₆Ti₀.₄O₂ and GaN(0001), with two interfaces", "formula": "Ga120Hf21Ti14H18N120O79", "method": "Quenched from the melt with the learned potential PET-MAD, and partly relaxed in r²SCAN with the channel's inner planes held. The barriers use this stack's line-up, HSE06 edges for the channel, and dielectric-dependent PBE0 edges for the vibrating glass. The channel is two mirrored halves, whose backs are capped with hydrogen and face each other across a gap.", "check_against_measurements": {"summary": "Barriers for holes were compared with 18 photoemission values from three groups, mostly of simple oxides on GaN. A change of insulator within one group's values was 0.63 eV off, against 1.03 eV for predicting no change, but among the metal oxides alone it was hardly better than predicting no change. Barriers for electrons failed the same check (1.6 eV off, no better than no change), and oxynitrides, the interface's own dipole and the other properties are unchecked.", "properties": {"barrier for holes": {"bar": "missed, with an error in a change of 0.63 eV, where 0.5 was allowed and predicting no change gives 1.03", "least_change_taken_as_resolved": "0.65 eV"}}, "failed": {"barrier for electrons": "an error in a change of 1.63 eV, against a bar of 0.50 and 1.60 for predicting no change"}}, "known_limit": "Against 12 measured cases on GaN and SiC, ten of this method's conduction edges were within about 0.8 eV, as often high as low. MgO's was about 3 eV too low, and that of an oxide of Al and Ti 1.5 eV too high. So a change in the barrier for electrons between insulators was no better than predicting none.", "caveats": ["By our own rule, a cell is partly crystallised if its cations' strongest Bragg peak is over half a perfect crystal's. Glassy ones have 0.15 to 0.4 of it, and some lie between.", "The hybrid's gaps of these glasses can miss those of real films by about 2 eV either way. Silica's is 9.9 eV against a measured 8.9 (Afanas'ev and Stesmans, 2000), and MgO's barriers on GaN are 2.3 eV for holes and 0.1 for electrons, against a measured 1.2 and 2.8 (Supardan and colleagues, 2019)."], "against_photoemission": "This very pair wasn't compared. In the check's HfO₂ on GaN, the barrier for holes is 0.31 eV above the median of 2 series of measurements (whose values span 1.3 eV). This design may miss by another amount.", "quench_ps": 13.8, "partly_crystallised": false, "strongest_bragg_peak_of_the_cations": 0.377, "barriers_ev": {"electrons": 1.205, "holes": 0.974}, "r2scan_gap_at_one_k_point_ev": 2.316, "largest_force_left_ev_angstrom": 0.329, "structure_from_learned_potential": {"lattice_angstrom": [[9.567, 5.524, 0.0], [-9.567, 5.524, 0.0], [0.0, 0.0, 44.082]], "sites_fractional": [["Ga", 0.0016, 0.5015, 0.6355], ["Ga", 0.1656, 0.8389, 0.6369], ["Ga", 0.0009, 0.9998, 0.639], ["Ga", 0.1706, 0.3367, 0.6371], ["Ga", 0.3356, 0.6695, 0.6357], ["Ga", 0.3368, 0.169, 0.6377], ["Ga", 0.5025, 0.5002, 0.6368], ["Ga", 0.6688, 0.8358, 0.6342], ["Ga", 0.5041, 0.0041, 0.6368], ["Ga", 0.6681, 0.3351, 0.6353], ["Ga", 0.8345, 0.6697, 0.6368], ["Ga", 0.8349, 0.1693, 0.6362], ["N", 0.1681, 0.671, 0.6224], ["N", 0.3353, 0.0014, 0.6228], ["N", 0.1681, 0.1679, 0.6236], ["N", 0.3366, 0.5027, 0.6221], ["N", 0.5007, 0.8361, 0.6217], ["N", 0.5019, 0.3354, 0.6214], ["N", 0.6673, 0.6665, 0.6219], ["N", 0.8377, 0.0041, 0.6222], ["N", 0.6695, 0.1697, 0.6213], ["N", 0.8355, 0.5027, 0.6218], ["N", 0.9995, 0.8349, 0.6218], ["N", 0.0034, 0.3355, 0.6219], ["Ga", 0.1668, 0.6676, 0.5778], ["Ga", 0.3337, 0.0003, 0.5781], ["Ga", 0.1667, 0.1665, 0.5786], ["Ga", 0.3338, 0.5, 0.5777], ["Ga", 0.4998, 0.8339, 0.5774], ["Ga", 0.5, 0.3335, 0.5775], ["Ga", 0.6667, 0.6659, 0.5776], ["Ga", 0.835, 0.0011, 0.5778], ["Ga", 0.6671, 0.1671, 0.5774], ["Ga", 0.8336, 0.5005, 0.5776], ["Ga", 0.9999, 0.8336, 0.5778], ["Ga", 0.0006, 0.3335, 0.5776], ["N", 0.0, 0.5, 0.563], ["N", 0.1667, 0.8333, 0.563], ["N", 0.0, 0.0, 0.563], ["N", 0.1667, 0.3333, 0.563], ["N", 0.3333, 0.6667, 0.563], ["N", 0.3333, 0.1667, 0.563], ["N", 0.5, 0.5, 0.563], ["N", 0.6667, 0.8333, 0.563], ["N", 0.5, 0.0, 0.563], ["N", 0.6667, 0.3333, 0.563], ["N", 0.8333, 0.6667, 0.563], ["N", 0.8333, 0.1667, 0.563], ["Ga", 0.0, 0.5, 0.5186], ["Ga", 0.1667, 0.8333, 0.5186], ["Ga", 0.0, 0.0, 0.5186], ["Ga", 0.1667, 0.3333, 0.5186], ["Ga", 0.3333, 0.6667, 0.5186], ["Ga", 0.3333, 0.1667, 0.5186], ["Ga", 0.5, 0.5, 0.5186], ["Ga", 0.6667, 0.8333, 0.5186], ["Ga", 0.5, 0.0, 0.5186], ["Ga", 0.6667, 0.3333, 0.5186], ["Ga", 0.8333, 0.6667, 0.5186], ["Ga", 0.8333, 0.1667, 0.5186], ["N", 0.1667, 0.6667, 0.5041], ["N", 0.3333, 1.0, 0.5041], ["N", 0.1667, 0.1667, 0.5041], ["N", 0.3333, 0.5, 0.5041], ["N", 0.5, 0.8333, 0.5041], ["N", 0.5, 0.3333, 0.5041], ["N", 0.6667, 0.6667, 0.5041], ["N", 0.8333, 1.0, 0.5041], ["N", 0.6667, 0.1667, 0.5041], ["N", 0.8333, 0.5, 0.5041], ["N", 0.0, 0.8333, 0.5041], ["N", 1.0, 0.3333, 0.5041], ["Ga", 0.1667, 0.6667, 0.4597], ["Ga", 0.3333, 1.0, 0.4597], ["Ga", 0.1667, 0.1667, 0.4597], ["Ga", 0.3333, 0.5, 0.4597], ["Ga", 0.5, 0.8333, 0.4597], ["Ga", 0.5, 0.3333, 0.4597], ["Ga", 0.6667, 0.6667, 0.4597], ["Ga", 0.8333, 1.0, 0.4597], ["Ga", 0.6667, 0.1667, 0.4597], ["Ga", 0.8333, 0.5, 0.4597], ["Ga", 0.0, 0.8333, 0.4597], ["Ga", 1.0, 0.3333, 0.4597], ["N", 0.0, 0.5, 0.4452], ["N", 0.1667, 0.8333, 0.4452], ["N", 0.0, 0.0, 0.4452], ["N", 0.1667, 0.3333, 0.4452], ["N", 0.3333, 0.6667, 0.4452], ["N", 0.3333, 0.1667, 0.4452], ["N", 0.5, 0.5, 0.4452], ["N", 0.6667, 0.8333, 0.4452], ["N", 0.5, 0.0, 0.4452], ["N", 0.6667, 0.3333, 0.4452], ["N", 0.8333, 0.6667, 0.4452], ["N", 0.8333, 0.1667, 0.4452], ["Ga", 0.0, 0.5, 0.4008], ["Ga", 0.1667, 0.8333, 0.4008], ["Ga", 0.0, 0.0, 0.4008], ["Ga", 0.1667, 0.3333, 0.4008], ["Ga", 0.3333, 0.6667, 0.4008], ["Ga", 0.3333, 0.1667, 0.4008], ["Ga", 0.5, 0.5, 0.4008], ["Ga", 0.6667, 0.8333, 0.4008], ["Ga", 0.5, 0.0, 0.4008], ["Ga", 0.6667, 0.3333, 0.4008], ["Ga", 0.8333, 0.6667, 0.4008], ["Ga", 0.8333, 0.1667, 0.4008], ["N", 0.1667, 0.6667, 0.3863], ["N", 0.3333, 1.0, 0.3863], ["N", 0.1667, 0.1667, 0.3863], ["N", 0.3333, 0.5, 0.3863], ["N", 0.5, 0.8333, 0.3863], ["N", 0.5, 0.3333, 0.3863], ["N", 0.6667, 0.6667, 0.3863], ["N", 0.8333, 1.0, 0.3863], ["N", 0.6667, 0.1667, 0.3863], ["N", 0.8333, 0.5, 0.3863], ["N", 0.0, 0.8333, 0.3863], ["N", 1.0, 0.3333, 0.3863], ["H", 0.3333, 1.0, 0.3632], ["H", 0.1667, 0.1667, 0.3632], ["H", 0.3333, 0.5, 0.3632], ["H", 0.5, 0.8333, 0.3632], ["H", 0.6667, 0.6667, 0.3632], ["H", 0.6667, 0.1667, 0.3632], ["H", 0.8333, 0.5, 0.3632], ["H", 0.0, 0.8333, 0.3632], ["H", 1.0, 0.3333, 0.3632], ["Ga", 0.9987, 0.4988, 0.9987], ["Ga", 0.1631, 0.8288, 0.9986], ["Ga", 0.9973, 0.0009, 0.9996], ["Ga", 0.1649, 0.3339, 0.9996], ["Ga", 0.3373, 0.6652, 0.999], ["Ga", 0.3309, 0.1619, 0.9999], ["Ga", 0.4951, 0.493, 0.002], ["Ga", 0.6638, 0.8324, 0.0014], ["Ga", 0.5003, 0.003, 0.0012], ["Ga", 0.6659, 0.3339, 0.001], ["Ga", 0.8281, 0.6624, 0.9997], ["Ga", 0.8297, 0.1669, 0.0006], ["N", 0.1678, 0.6644, 0.0129], ["N", 0.3279, 0.9938, 0.0145], ["N", 0.1647, 0.1662, 0.0141], ["N", 0.3305, 0.4973, 0.015], ["N", 0.4987, 0.8349, 0.0146], ["N", 0.4963, 0.3252, 0.0159], ["N", 0.6634, 0.6648, 0.0144], ["N", 0.8322, 0.0008, 0.0149], ["N", 0.6662, 0.1677, 0.0156], ["N", 0.835, 0.5005, 0.0148], ["N", 0.9971, 0.8323, 0.0127], ["N", 0.9978, 0.3332, 0.0138], ["Ga", 0.1671, 0.6664, 0.058], ["Ga", 0.3324, 0.9992, 0.0588], ["Ga", 0.1667, 0.1669, 0.0585], ["Ga", 0.3327, 0.4996, 0.059], ["Ga", 0.4996, 0.8335, 0.0589], ["Ga", 0.4995, 0.3316, 0.0594], ["Ga", 0.6666, 0.6665, 0.059], ["Ga", 0.8337, 0.0005, 0.059], ["Ga", 0.6668, 0.167, 0.0594], ["Ga", 0.834, 0.5, 0.0589], ["Ga", 0.9999, 0.8334, 0.0582], ["Ga", 0.9999, 0.3337, 0.0585], ["N", 0.0, 0.5, 0.0734], ["N", 0.1667, 0.8333, 0.0734], ["N", 0.0, 0.0, 0.0734], ["N", 0.1667, 0.3333, 0.0734], ["N", 0.3333, 0.6667, 0.0734], ["N", 0.3333, 0.1667, 0.0734], ["N", 0.5, 0.5, 0.0734], ["N", 0.6667, 0.8333, 0.0734], ["N", 0.5, 0.0, 0.0734], ["N", 0.6667, 0.3333, 0.0734], ["N", 0.8333, 0.6667, 0.0734], ["N", 0.8333, 0.1667, 0.0734], ["Ga", 0.0, 0.5, 0.1178], ["Ga", 0.1667, 0.8333, 0.1178], ["Ga", 0.0, 0.0, 0.1178], ["Ga", 0.1667, 0.3333, 0.1178], ["Ga", 0.3333, 0.6667, 0.1178], ["Ga", 0.3333, 0.1667, 0.1178], ["Ga", 0.5, 0.5, 0.1178], ["Ga", 0.6667, 0.8333, 0.1178], ["Ga", 0.5, 0.0, 0.1178], ["Ga", 0.6667, 0.3333, 0.1178], ["Ga", 0.8333, 0.6667, 0.1178], ["Ga", 0.8333, 0.1667, 0.1178], ["N", 0.1667, 0.6667, 0.1324], ["N", 0.3333, 1.0, 0.1324], ["N", 0.1667, 0.1667, 0.1324], ["N", 0.3333, 0.5, 0.1324], ["N", 0.5, 0.8333, 0.1324], ["N", 0.5, 0.3333, 0.1324], ["N", 0.6667, 0.6667, 0.1324], ["N", 0.8333, 1.0, 0.1324], ["N", 0.6667, 0.1667, 0.1324], ["N", 0.8333, 0.5, 0.1324], ["N", 0.0, 0.8333, 0.1324], ["N", 1.0, 0.3333, 0.1324], ["Ga", 0.1667, 0.6667, 0.1767], ["Ga", 0.3333, 1.0, 0.1767], ["Ga", 0.1667, 0.1667, 0.1767], ["Ga", 0.3333, 0.5, 0.1767], ["Ga", 0.5, 0.8333, 0.1767], ["Ga", 0.5, 0.3333, 0.1767], ["Ga", 0.6667, 0.6667, 0.1767], ["Ga", 0.8333, 1.0, 0.1767], ["Ga", 0.6667, 0.1667, 0.1767], ["Ga", 0.8333, 0.5, 0.1767], ["Ga", 0.0, 0.8333, 0.1767], ["Ga", 1.0, 0.3333, 0.1767], ["N", 0.0, 0.5, 0.1913], ["N", 0.1667, 0.8333, 0.1913], ["N", 0.0, 0.0, 0.1913], ["N", 0.1667, 0.3333, 0.1913], ["N", 0.3333, 0.6667, 0.1913], ["N", 0.3333, 0.1667, 0.1913], ["N", 0.5, 0.5, 0.1913], ["N", 0.6667, 0.8333, 0.1913], ["N", 0.5, 0.0, 0.1913], ["N", 0.6667, 0.3333, 0.1913], ["N", 0.8333, 0.6667, 0.1913], ["N", 0.8333, 0.1667, 0.1913], ["Ga", 0.0, 0.5, 0.2357], ["Ga", 0.1667, 0.8333, 0.2357], ["Ga", 0.0, 0.0, 0.2357], ["Ga", 0.1667, 0.3333, 0.2357], ["Ga", 0.3333, 0.6667, 0.2357], ["Ga", 0.3333, 0.1667, 0.2357], ["Ga", 0.5, 0.5, 0.2357], ["Ga", 0.6667, 0.8333, 0.2357], ["Ga", 0.5, 0.0, 0.2357], ["Ga", 0.6667, 0.3333, 0.2357], ["Ga", 0.8333, 0.6667, 0.2357], ["Ga", 0.8333, 0.1667, 0.2357], ["N", 0.1667, 0.6667, 0.2502], ["N", 0.3333, 1.0, 0.2502], ["N", 0.1667, 0.1667, 0.2502], ["N", 0.3333, 0.5, 0.2502], ["N", 0.5, 0.8333, 0.2502], ["N", 0.5, 0.3333, 0.2502], ["N", 0.6667, 0.6667, 0.2502], ["N", 0.8333, 1.0, 0.2502], ["N", 0.6667, 0.1667, 0.2502], ["N", 0.8333, 0.5, 0.2502], ["N", 0.0, 0.8333, 0.2502], ["N", 1.0, 0.3333, 0.2502], ["H", 0.3333, 1.0, 0.2733], ["H", 0.1667, 0.1667, 0.2733], ["H", 0.3333, 0.5, 0.2733], ["H", 0.5, 0.8333, 0.2733], ["H", 0.6667, 0.6667, 0.2733], ["H", 0.6667, 0.1667, 0.2733], ["H", 0.8333, 0.5, 0.2733], ["H", 0.0, 0.8333, 0.2733], ["H", 1.0, 0.3333, 0.2733], ["O", 0.3859, 0.6625, 0.9593], ["O", 0.5573, 0.585, 0.9146], ["Ti", 0.6335, 0.4846, 0.9362], ["Hf", 0.0044, 0.3256, 0.7052], ["O", 0.1817, 0.7367, 0.8002], ["O", 0.1163, 0.9252, 0.8206], ["Ti", 0.1872, 0.6197, 0.7671], ["O", 0.0029, 0.1923, 0.8394], ["Hf", 0.1458, 0.1295, 0.8235], ["Hf", 0.1711, 0.6866, 0.7014], ["Hf", 0.8193, 0.4589, 0.8694], ["O", 0.2542, 0.0425, 0.9019], ["Ti", 0.5845, 0.0672, 0.7998], ["O", 0.8448, 0.3441, 0.7244], ["O", 0.6223, 0.3873, 0.8492], ["O", 0.003, 0.1987, 0.9099], ["O", 0.008, 0.5072, 0.9558], ["O", 0.4288, 0.4834, 0.8581], ["O", 0.7452, 0.73, 0.8475], ["O", 0.7888, 0.5951, 0.9007], ["O", 0.8174, 0.6349, 0.9577], ["Hf", 0.9003, 0.0692, 0.875], ["O", 0.7224, 0.9689, 0.8506], ["O", 0.8238, 0.2042, 0.784], ["Hf", 0.3576, 0.5216, 0.7053], ["Hf", 0.0028, 0.861, 0.7131], ["Hf", 0.996, 0.3354, 0.8116], ["O", 0.9845, 0.0236, 0.9569], ["O", 0.6556, 0.9451, 0.7907], ["O", 0.484, 0.4436, 0.7995], ["O", 0.8008, 0.5449, 0.7905], ["O", 0.6972, 0.0185, 0.7291], ["O", 0.2922, 0.1218, 0.9587], ["Hf", 0.5393, 0.9426, 0.8781], ["Ti", 0.506, 0.3124, 0.8156], ["Hf", 0.9044, 0.7368, 0.8049], ["O", 0.6718, 0.834, 0.6752], ["O", 0.5462, 0.0288, 0.6776], ["O", 0.7958, 0.833, 0.7932], ["Ti", 0.8311, 0.5148, 0.7009], ["O", 0.5107, 0.6856, 0.7261], ["Hf", 0.5013, 0.3174, 0.7061], ["O", 0.1684, 0.023, 0.7364], ["O", 0.8093, 0.1602, 0.9579], ["O", 0.021, 0.5587, 0.8966], ["O", 0.7188, 0.0471, 0.9058], ["O", 0.833, 0.6584, 0.679], ["O", 0.1538, 0.8338, 0.6794], ["Ti", 0.4066, 0.6574, 0.9195], ["O", 0.5576, 0.19, 0.7277], ["O", 0.8431, 0.1929, 0.6783], ["O", 0.8771, 0.363, 0.8398], ["Ti", 0.6994, 0.718, 0.8883], ["O", 0.422, 0.9838, 0.7817], ["O", 0.676, 0.3473, 0.6778], ["O", 0.0105, 0.8064, 0.7671], ["O", 0.1738, 0.3614, 0.6792], ["O", 0.1934, 0.3229, 0.7985], ["Ti", 0.8129, 0.9992, 0.9392], ["O", 0.0355, 0.8102, 0.8987], ["Hf", 0.8362, 0.0231, 0.7659], ["O", 0.5539, 0.7669, 0.8874], ["O", 0.3209, 0.5925, 0.7779], ["O", 0.0008, 0.9728, 0.6796], ["O", 0.3517, 0.3538, 0.7305], ["Ti", 0.4388, 0.3483, 0.8779], ["Hf", 0.3367, 0.9637, 0.9319], ["O", 0.8266, 0.3266, 0.9029], ["O", 0.2426, 0.7803, 0.7421], ["O", 0.613, 0.2574, 0.7918], ["O", 0.6854, 0.8609, 0.9597], ["Ti", 0.143, 0.6716, 0.8394], ["Ti", 0.6676, 0.8263, 0.8224], ["O", 0.0025, 0.5045, 0.6785], ["O", 0.3818, 0.8205, 0.9123], ["O", 0.4999, 0.4489, 0.9627], ["O", 0.371, 0.1852, 0.6781], ["Hf", 0.1734, 0.1807, 0.9344], ["O", 0.5064, 0.081, 0.9019], ["O", 0.3474, 0.2185, 0.844], ["O", 0.2941, 0.2989, 0.9022], ["O", 0.323, 0.662, 0.6782], ["O", 0.5036, 0.0409, 0.9599], ["O", 0.0197, 0.0746, 0.7854], ["O", 0.2378, 0.521, 0.9079], ["O", 0.1559, 0.8131, 0.9552], ["Hf", 0.3583, 0.5149, 0.8175], ["O", 0.7017, 0.4673, 0.7312], ["O", 0.9629, 0.6434, 0.843], ["O", 0.171, 0.5145, 0.7262], ["O", 0.1552, 0.3273, 0.9574], ["O", 0.6828, 0.3459, 0.9593], ["Hf", 0.0421, 0.4054, 0.9213], ["O", 0.4858, 0.7198, 0.8257], ["Ti", 0.6656, 0.1457, 0.7045], ["Hf", 0.9781, 0.6627, 0.9294], ["Hf", 0.7857, 0.3896, 0.7663], ["O", 0.8298, 0.8922, 0.9042], ["O", 0.172, 0.519, 0.8333], ["Hf", 0.6673, 0.198, 0.9299], ["O", 0.0145, 0.1973, 0.7366], ["O", 0.252, 0.8289, 0.8605], ["O", 0.0051, 0.4716, 0.7774], ["O", 0.9854, 0.6544, 0.7214], ["O", 0.8335, 0.877, 0.732], ["O", 0.5697, 0.3408, 0.9082], ["O", 0.0547, 0.0267, 0.8647], ["Hf", 0.1898, 0.2025, 0.7553], ["Hf", 0.2193, 0.93, 0.7768], ["O", 0.2903, 0.1447, 0.7874], ["Ti", 0.1498, 0.9236, 0.8719], ["Ti", 0.6644, 0.842, 0.7139], ["O", 0.4869, 0.4829, 0.6793], ["O", 0.5378, 0.0409, 0.8388]]}, "structure_after_r2scan": {"lattice_angstrom": [[9.567, 5.524, 0.0], [-9.567, 5.524, 0.0], [0.0, 0.0, 44.082]], "sites_fractional": [["Ga", 0.9983, 0.5007, 0.6353], ["Ga", 0.1628, 0.8384, 0.6366], ["Ga", 0.9979, 0.9989, 0.6392], ["Ga", 0.1669, 0.3357, 0.6372], ["Ga", 0.3325, 0.6692, 0.6356], ["Ga", 0.3339, 0.1682, 0.6377], ["Ga", 0.4991, 0.4997, 0.6369], ["Ga", 0.6664, 0.8351, 0.6341], ["Ga", 0.5015, 0.0035, 0.6366], ["Ga", 0.6648, 0.3343, 0.6354], ["Ga", 0.8319, 0.6692, 0.6366], ["Ga", 0.8316, 0.1684, 0.6361], ["N", 0.1653, 0.6703, 0.6223], ["N", 0.333, 0.001, 0.6226], ["N", 0.1653, 0.1672, 0.6237], ["N", 0.3335, 0.5021, 0.6222], ["N", 0.4983, 0.8356, 0.6217], ["N", 0.4992, 0.3351, 0.6215], ["N", 0.6646, 0.6658, 0.6219], ["N", 0.8351, 0.0036, 0.6222], ["N", 0.6668, 0.1693, 0.6212], ["N", 0.8324, 0.5019, 0.6218], ["N", 0.997, 0.8346, 0.6217], ["N", 0.0004, 0.3348, 0.6218], ["Ga", 0.1665, 0.6676, 0.5778], ["Ga", 0.3334, 0.0003, 0.5781], ["Ga", 0.1663, 0.1664, 0.5787], ["Ga", 0.3334, 0.5, 0.5778], ["Ga", 0.4995, 0.8339, 0.5775], ["Ga", 0.4997, 0.3335, 0.5777], ["Ga", 0.6663, 0.6657, 0.5776], ["Ga", 0.8348, 0.0011, 0.5779], ["Ga", 0.6668, 0.167, 0.5774], ["Ga", 0.8331, 0.5004, 0.5776], ["Ga", 0.9995, 0.8337, 0.5778], ["Ga", 0.0003, 0.3334, 0.5777], ["N", 0.0, 0.5, 0.563], ["N", 0.1667, 0.8333, 0.563], ["N", 0.0, 0.0, 0.563], ["N", 0.1667, 0.3333, 0.563], ["N", 0.3333, 0.6667, 0.563], ["N", 0.3333, 0.1667, 0.563], ["N", 0.5, 0.5, 0.563], ["N", 0.6667, 0.8333, 0.563], ["N", 0.5, 0.0, 0.563], ["N", 0.6667, 0.3333, 0.563], ["N", 0.8333, 0.6667, 0.563], ["N", 0.8333, 0.1667, 0.563], ["Ga", 0.0, 0.5, 0.5186], ["Ga", 0.1667, 0.8333, 0.5186], ["Ga", 0.0, 0.0, 0.5186], ["Ga", 0.1667, 0.3333, 0.5186], ["Ga", 0.3333, 0.6667, 0.5186], ["Ga", 0.3333, 0.1667, 0.5186], ["Ga", 0.5, 0.5, 0.5186], ["Ga", 0.6667, 0.8333, 0.5186], ["Ga", 0.5, 0.0, 0.5186], ["Ga", 0.6667, 0.3333, 0.5186], ["Ga", 0.8333, 0.6667, 0.5186], ["Ga", 0.8333, 0.1667, 0.5186], ["N", 0.1667, 0.6667, 0.5041], ["N", 0.3333, 1.0, 0.5041], ["N", 0.1667, 0.1667, 0.5041], ["N", 0.3333, 0.5, 0.5041], ["N", 0.5, 0.8333, 0.5041], ["N", 0.5, 0.3333, 0.5041], ["N", 0.6667, 0.6667, 0.5041], ["N", 0.8333, 1.0, 0.5041], ["N", 0.6667, 0.1667, 0.5041], ["N", 0.8333, 0.5, 0.5041], ["N", 0.0, 0.8333, 0.5041], ["N", 1.0, 0.3333, 0.5041], ["Ga", 0.1667, 0.6667, 0.4597], ["Ga", 0.3333, 1.0, 0.4597], ["Ga", 0.1667, 0.1667, 0.4597], ["Ga", 0.3333, 0.5, 0.4597], ["Ga", 0.5, 0.8333, 0.4597], ["Ga", 0.5, 0.3333, 0.4597], ["Ga", 0.6667, 0.6667, 0.4597], ["Ga", 0.8333, 1.0, 0.4597], ["Ga", 0.6667, 0.1667, 0.4597], ["Ga", 0.8333, 0.5, 0.4597], ["Ga", 0.0, 0.8333, 0.4597], ["Ga", 1.0, 0.3333, 0.4597], ["N", 0.0, 0.5, 0.4452], ["N", 0.1667, 0.8333, 0.4452], ["N", 0.0, 0.0, 0.4452], ["N", 0.1667, 0.3333, 0.4452], ["N", 0.3333, 0.6667, 0.4452], ["N", 0.3333, 0.1667, 0.4452], ["N", 0.5, 0.5, 0.4452], ["N", 0.6667, 0.8333, 0.4452], ["N", 0.5, 0.0, 0.4452], ["N", 0.6667, 0.3333, 0.4452], ["N", 0.8333, 0.6667, 0.4452], ["N", 0.8333, 0.1667, 0.4452], ["Ga", 0.0, 0.5, 0.4008], ["Ga", 0.1667, 0.8333, 0.4008], ["Ga", 0.0, 0.0, 0.4008], ["Ga", 0.1667, 0.3333, 0.4008], ["Ga", 0.3333, 0.6667, 0.4008], ["Ga", 0.3333, 0.1667, 0.4008], ["Ga", 0.5, 0.5, 0.4008], ["Ga", 0.6667, 0.8333, 0.4008], ["Ga", 0.5, 0.0, 0.4008], ["Ga", 0.6667, 0.3333, 0.4008], ["Ga", 0.8333, 0.6667, 0.4008], ["Ga", 0.8333, 0.1667, 0.4008], ["N", 0.1667, 0.6667, 0.3863], ["N", 0.3333, 1.0, 0.3863], ["N", 0.1667, 0.1667, 0.3863], ["N", 0.3333, 0.5, 0.3863], ["N", 0.5, 0.8333, 0.3863], ["N", 0.5, 0.3333, 0.3863], ["N", 0.6667, 0.6667, 0.3863], ["N", 0.8333, 1.0, 0.3863], ["N", 0.6667, 0.1667, 0.3863], ["N", 0.8333, 0.5, 0.3863], ["N", 0.0, 0.8333, 0.3863], ["N", 1.0, 0.3333, 0.3863], ["H", 0.3333, 1.0, 0.3632], ["H", 0.1667, 0.1667, 0.3632], ["H", 0.3333, 0.5, 0.3632], ["H", 0.5, 0.8333, 0.3632], ["H", 0.6667, 0.6667, 0.3632], ["H", 0.6667, 0.1667, 0.3632], ["H", 0.8333, 0.5, 0.3632], ["H", 0.0, 0.8333, 0.3632], ["H", 1.0, 0.3333, 0.3632], ["Ga", 0.0003, 0.4987, 0.9991], ["Ga", 0.166, 0.8292, 0.9992], ["Ga", 0.9986, 0.0002, 0.9997], ["Ga", 0.1664, 0.3333, 0.9993], ["Ga", 0.3377, 0.6653, 0.9995], ["Ga", 0.3312, 0.1608, 0.0002], ["Ga", 0.5002, 0.4955, 0.0002], ["Ga", 0.666, 0.8323, 0.0016], ["Ga", 0.5022, 0.0029, 0.0005], ["Ga", 0.6678, 0.333, 0.0013], ["Ga", 0.8305, 0.6619, 0.0002], ["Ga", 0.8325, 0.167, 0.0001], ["N", 0.1688, 0.6644, 0.0136], ["N", 0.3309, 0.9946, 0.0147], ["N", 0.1661, 0.1661, 0.0142], ["N", 0.3342, 0.4973, 0.0142], ["N", 0.5005, 0.835, 0.0145], ["N", 0.4976, 0.3269, 0.0149], ["N", 0.6663, 0.6653, 0.0146], ["N", 0.8339, 0.0011, 0.015], ["N", 0.6681, 0.1669, 0.0153], ["N", 0.8359, 0.4994, 0.0152], ["N", 0.9992, 0.832, 0.013], ["N", 0.0, 0.3331, 0.014], ["Ga", 0.167, 0.6663, 0.0583], ["Ga", 0.3329, 0.9992, 0.0588], ["Ga", 0.1667, 0.1669, 0.0586], ["Ga", 0.3333, 0.4995, 0.0586], ["Ga", 0.4998, 0.8337, 0.0588], ["Ga", 0.4995, 0.3321, 0.0589], ["Ga", 0.6667, 0.6664, 0.0589], ["Ga", 0.8338, 0.0007, 0.059], ["Ga", 0.667, 0.1667, 0.0592], ["Ga", 0.8341, 0.4999, 0.059], ["Ga", 0.0, 0.8334, 0.0582], ["Ga", 0.0001, 0.3335, 0.0585], ["N", 0.0, 0.5, 0.0734], ["N", 0.1667, 0.8333, 0.0734], ["N", 0.0, 0.0, 0.0734], ["N", 0.1667, 0.3333, 0.0734], ["N", 0.3333, 0.6667, 0.0734], ["N", 0.3333, 0.1667, 0.0734], ["N", 0.5, 0.5, 0.0734], ["N", 0.6667, 0.8333, 0.0734], ["N", 0.5, 0.0, 0.0734], ["N", 0.6667, 0.3333, 0.0734], ["N", 0.8333, 0.6667, 0.0734], ["N", 0.8333, 0.1667, 0.0734], ["Ga", 0.0, 0.5, 0.1178], ["Ga", 0.1667, 0.8333, 0.1178], ["Ga", 0.0, 0.0, 0.1178], ["Ga", 0.1667, 0.3333, 0.1178], ["Ga", 0.3333, 0.6667, 0.1178], ["Ga", 0.3333, 0.1667, 0.1178], ["Ga", 0.5, 0.5, 0.1178], ["Ga", 0.6667, 0.8333, 0.1178], ["Ga", 0.5, 0.0, 0.1178], ["Ga", 0.6667, 0.3333, 0.1178], ["Ga", 0.8333, 0.6667, 0.1178], ["Ga", 0.8333, 0.1667, 0.1178], ["N", 0.1667, 0.6667, 0.1324], ["N", 0.3333, 1.0, 0.1324], ["N", 0.1667, 0.1667, 0.1324], ["N", 0.3333, 0.5, 0.1324], ["N", 0.5, 0.8333, 0.1324], ["N", 0.5, 0.3333, 0.1324], ["N", 0.6667, 0.6667, 0.1324], ["N", 0.8333, 1.0, 0.1324], ["N", 0.6667, 0.1667, 0.1324], ["N", 0.8333, 0.5, 0.1324], ["N", 0.0, 0.8333, 0.1324], ["N", 1.0, 0.3333, 0.1324], ["Ga", 0.1667, 0.6667, 0.1767], ["Ga", 0.3333, 1.0, 0.1767], ["Ga", 0.1667, 0.1667, 0.1767], ["Ga", 0.3333, 0.5, 0.1767], ["Ga", 0.5, 0.8333, 0.1767], ["Ga", 0.5, 0.3333, 0.1767], ["Ga", 0.6667, 0.6667, 0.1767], ["Ga", 0.8333, 1.0, 0.1767], ["Ga", 0.6667, 0.1667, 0.1767], ["Ga", 0.8333, 0.5, 0.1767], ["Ga", 0.0, 0.8333, 0.1767], ["Ga", 1.0, 0.3333, 0.1767], ["N", 0.0, 0.5, 0.1913], ["N", 0.1667, 0.8333, 0.1913], ["N", 0.0, 0.0, 0.1913], ["N", 0.1667, 0.3333, 0.1913], ["N", 0.3333, 0.6667, 0.1913], ["N", 0.3333, 0.1667, 0.1913], ["N", 0.5, 0.5, 0.1913], ["N", 0.6667, 0.8333, 0.1913], ["N", 0.5, 0.0, 0.1913], ["N", 0.6667, 0.3333, 0.1913], ["N", 0.8333, 0.6667, 0.1913], ["N", 0.8333, 0.1667, 0.1913], ["Ga", 0.0, 0.5, 0.2357], ["Ga", 0.1667, 0.8333, 0.2357], ["Ga", 0.0, 0.0, 0.2357], ["Ga", 0.1667, 0.3333, 0.2357], ["Ga", 0.3333, 0.6667, 0.2357], ["Ga", 0.3333, 0.1667, 0.2357], ["Ga", 0.5, 0.5, 0.2357], ["Ga", 0.6667, 0.8333, 0.2357], ["Ga", 0.5, 0.0, 0.2357], ["Ga", 0.6667, 0.3333, 0.2357], ["Ga", 0.8333, 0.6667, 0.2357], ["Ga", 0.8333, 0.1667, 0.2357], ["N", 0.1667, 0.6667, 0.2502], ["N", 0.3333, 1.0, 0.2502], ["N", 0.1667, 0.1667, 0.2502], ["N", 0.3333, 0.5, 0.2502], ["N", 0.5, 0.8333, 0.2502], ["N", 0.5, 0.3333, 0.2502], ["N", 0.6667, 0.6667, 0.2502], ["N", 0.8333, 1.0, 0.2502], ["N", 0.6667, 0.1667, 0.2502], ["N", 0.8333, 0.5, 0.2502], ["N", 0.0, 0.8333, 0.2502], ["N", 1.0, 0.3333, 0.2502], ["H", 0.3333, 1.0, 0.2733], ["H", 0.1667, 0.1667, 0.2733], ["H", 0.3333, 0.5, 0.2733], ["H", 0.5, 0.8333, 0.2733], ["H", 0.6667, 0.6667, 0.2733], ["H", 0.6667, 0.1667, 0.2733], ["H", 0.8333, 0.5, 0.2733], ["H", 0.0, 0.8333, 0.2733], ["H", 1.0, 0.3333, 0.2733], ["O", 0.3739, 0.6651, 0.959], ["O", 0.5583, 0.5417, 0.9038], ["Ti", 0.6575, 0.483, 0.9357], ["Hf", 0.9947, 0.3259, 0.7049], ["O", 0.1473, 0.7309, 0.7987], ["O", 0.1077, 0.9295, 0.8186], ["Ti", 0.1669, 0.6193, 0.7665], ["O", 0.9934, 0.1947, 0.8398], ["Hf", 0.138, 0.1329, 0.8228], ["Hf", 0.1628, 0.6861, 0.7009], ["Hf", 0.8061, 0.4462, 0.8737], ["O", 0.2519, 0.0518, 0.9017], ["Ti", 0.5737, 0.0665, 0.8006], ["O", 0.8328, 0.3422, 0.7239], ["O", 0.6062, 0.4027, 0.8501], ["O", 0.0097, 0.1895, 0.9101], ["O", 0.0096, 0.505, 0.9566], ["O", 0.3707, 0.4727, 0.8575], ["O", 0.7325, 0.7234, 0.8484], ["O", 0.803, 0.6078, 0.9028], ["O", 0.8259, 0.6314, 0.9585], ["Hf", 0.8947, 0.0691, 0.875], ["O", 0.7135, 0.9577, 0.8521], ["O", 0.8051, 0.2007, 0.7842], ["Hf", 0.3486, 0.5208, 0.7054], ["Hf", 0.991, 0.8582, 0.7135], ["Hf", 0.9764, 0.3334, 0.8121], ["O", 0.9863, 0.0181, 0.9575], ["O", 0.6472, 0.944, 0.7915], ["O", 0.4717, 0.4502, 0.8], ["O", 0.7927, 0.5439, 0.789], ["O", 0.6861, 0.0184, 0.7289], ["O", 0.2943, 0.1204, 0.959], ["Hf", 0.5351, 0.9346, 0.8787], ["Ti", 0.4942, 0.318, 0.8165], ["Hf", 0.9002, 0.7348, 0.8035], ["O", 0.6642, 0.8329, 0.675], ["O", 0.5371, 0.0296, 0.6776], ["O", 0.7852, 0.8255, 0.7934], ["Ti", 0.8214, 0.5132, 0.7009], ["O", 0.5008, 0.685, 0.7259], ["Hf", 0.4909, 0.3167, 0.7062], ["O", 0.1579, 0.0253, 0.7355], ["O", 0.8197, 0.1624, 0.9574], ["O", 0.0084, 0.5494, 0.8975], ["O", 0.713, 0.038, 0.9066], ["O", 0.8264, 0.6575, 0.6787], ["O", 0.1463, 0.8321, 0.6789], ["Ti", 0.3825, 0.6637, 0.919], ["O", 0.5499, 0.1914, 0.7284], ["O", 0.8349, 0.1931, 0.6779], ["O", 0.8545, 0.3601, 0.8395], ["Ti", 0.7014, 0.7139, 0.888], ["O", 0.4063, 0.9785, 0.7843], ["O", 0.6665, 0.3444, 0.6778], ["O", 0.9989, 0.8099, 0.7649], ["O", 0.1643, 0.3603, 0.6791], ["O", 0.1786, 0.3246, 0.7966], ["Ti", 0.8155, 0.9926, 0.9393], ["O", 0.0485, 0.8153, 0.8996], ["Hf", 0.8254, 0.0222, 0.7656], ["O", 0.5461, 0.7573, 0.8928], ["O", 0.3102, 0.607, 0.7771], ["O", 0.9918, 0.9715, 0.6799], ["O", 0.3413, 0.3538, 0.7303], ["Ti", 0.443, 0.3878, 0.8772], ["Hf", 0.334, 0.9734, 0.9321], ["O", 0.8418, 0.3058, 0.9016], ["O", 0.2292, 0.7813, 0.7416], ["O", 0.5982, 0.2559, 0.7932], ["O", 0.6866, 0.8554, 0.9601], ["Ti", 0.1239, 0.6704, 0.8385], ["Ti", 0.6585, 0.8233, 0.8218], ["O", 0.9949, 0.504, 0.678], ["O", 0.3584, 0.815, 0.9103], ["O", 0.5278, 0.4781, 0.9603], ["O", 0.3628, 0.1844, 0.6781], ["Hf", 0.1746, 0.1773, 0.9331], ["O", 0.5025, 0.074, 0.9018], ["O", 0.3364, 0.2237, 0.843], ["O", 0.3213, 0.3085, 0.9072], ["O", 0.3153, 0.6616, 0.6779], ["O", 0.5046, 0.038, 0.9592], ["O", 0.0059, 0.0741, 0.7851], ["O", 0.2249, 0.5133, 0.9071], ["O", 0.1628, 0.8163, 0.9562], ["Hf", 0.3388, 0.5163, 0.8147], ["O", 0.6899, 0.4671, 0.7306], ["O", 0.9483, 0.643, 0.8438], ["O", 0.161, 0.5142, 0.7259], ["O", 0.1537, 0.3233, 0.9572], ["O", 0.6819, 0.3406, 0.9598], ["Hf", 0.0365, 0.3919, 0.9233], ["O", 0.4774, 0.7173, 0.8271], ["Ti", 0.6566, 0.1469, 0.7045], ["Hf", 0.9894, 0.6663, 0.9297], ["Hf", 0.7679, 0.3828, 0.7659], ["O", 0.8308, 0.8917, 0.9046], ["O", 0.1512, 0.5179, 0.831], ["Hf", 0.6705, 0.1943, 0.9284], ["O", 0.9997, 0.1962, 0.7363], ["O", 0.2413, 0.832, 0.8578], ["O", 0.988, 0.464, 0.7764], ["O", 0.9759, 0.6496, 0.7213], ["O", 0.8216, 0.8773, 0.7318], ["O", 0.6322, 0.3447, 0.9058], ["O", 0.0427, 0.0209, 0.8633], ["Hf", 0.1761, 0.2033, 0.7546], ["Hf", 0.2088, 0.9344, 0.7757], ["O", 0.2775, 0.1475, 0.7861], ["Ti", 0.1495, 0.9303, 0.8713], ["Ti", 0.6534, 0.8424, 0.7136], ["O", 0.4785, 0.4823, 0.6793], ["O", 0.5371, 0.0372, 0.8399]]}, "definitions": "The barrier for holes is the channel's valence edge less the insulator's, and that for electrons is the insulator's conduction edge less the channel's. By our own rule, the glass's valence edge passes over one filled level for every 20 anions, which in oxides usually puts it 0.2 to 0.7 eV under the highest, and with nitrogen can put it further. Its conduction edge passes over up to as many empty levels that are spread over fewer than ten atoms.", "run_times": ["r²SCAN and HSE06 on the channel's crystal (4 atoms): 11 s on 16 vCPUs (Intel Xeon).", "melt, quench and vibrations of the glass with PET-MAD, 6 runs (105 atoms): 1,919 to 3,175 s each on 4 vCPUs (AMD EPYC).", "r²SCAN relaxation of the glass in the DFT code, 6 runs (105 atoms): 136 to 359 s each on 16 vCPUs (AMD EPYC).", "levels of the glass in the DFT code, once with HSE06 and twice with dielectric-dependent PBE0, 6 runs (105 atoms): 445 to 846 s each on 16 vCPUs (AMD EPYC, Intel Xeon).", "melt and quench of the insulator on the channel with PET-MAD, 10 runs (282 atoms): 1,068 to 2,437 s each on 16 vCPUs (AMD EPYC, Intel Xeon).", "r²SCAN relaxation of the stack in the DFT code, 10 runs (372 atoms): 495 to 902 s each on 16 vCPUs (AMD EPYC, Intel Xeon)."]}